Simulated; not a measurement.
{"formula": "BiMn2GaS6", "space_group": "P2_1/m", "property": "relaxed structure and formation energy", "method": {"name": "r²SCAN", "program": "dft", "known_error": "On layered and molecular crystals in our tests, it missed measured formation enthalpies by 0.09 eV per atom on average, and without dispersion forces made volumes 4% too large. Its competing phases and elements may have used any of our builds. Put on one zero, their energies agreed within 0.13 meV per atom in nine of ten, but about one magnetic run in fifty ended in another state."}, "notes": ["The values with spin–orbit coupling rest on a further run, with no atom moved and the spins started along c. All the others leave it out. In our tests on four compounds of Pb, formation energies lay 0.12 eV per atom below measured enthalpies on average without the coupling, and 0.03 below with it.", "The hull is built from a list of measured and predicted phases of these elements, in the same method. Most of those were relaxed by a learned potential and then loosely by DFT, which in a few left the potential's cell as it was.", "In our tests the cohesive energies of 22 transition metals missed by 0.4 eV per atom on average, and a compound carries its elements' errors in proportion.", "Without spin–orbit coupling, which lowers free atoms of Tl, Pb, Bi and Po, the cohesive energy is too high.", "The states at the Fermi level are averaged over about 0.1 eV.", "A label such as Mn1 counts that element's sites, in the structure's order.", "Our list of phases has no other structure of this formula, so none was compared.", "Without a U, r²SCAN can turn an insulating sulfide or selenide with moments into a metal, as r²SCAN did GaV₄S₈ in our tests, though most such metals had no gap in HSE06 either.", "r²SCAN can give a metal moments that are too large, or that the real one lacks, and can choose the wrong order."], "structure": {"cell": {"a": 11.08, "b": 3.717, "c": 11.636, "beta": 115.9}, "sites": [["Bi", "2e", 0.0796, 0.25, 0.3716], ["Mn", "2e", 0.2455, 0.25, 0.77], ["Mn", "2e", 0.4605, 0.25, 0.3652], ["Ga", "2e", 0.6415, 0.25, 0.8948], ["S", "2e", 0.0393, 0.25, 0.8014], ["S", "2e", 0.2677, 0.25, 0.1585], ["S", "2e", 0.4395, 0.25, 0.7125], ["S", "2e", 0.6378, 0.25, 0.5664], ["S", "2e", 0.6451, 0.25, 0.0872], ["S", "2e", 0.8566, 0.25, 0.3963]], "relaxed_in": "r²SCAN", "before_relaxation": {"source": "a calculated one from the Open Quantum Materials Database", "space_group": "P2_1/m", "cell": {"a": 10.862, "b": 3.699, "c": 11.73, "beta": 116.67}, "sites": [["Bi", "2e", 0.0922, 0.25, 0.3809], ["Mn", "2e", 0.2439, 0.25, 0.7692], ["Mn", "2e", 0.4529, 0.25, 0.3561], ["Ga", "2e", 0.6552, 0.25, 0.9019], ["S", "2e", 0.0364, 0.25, 0.796], ["S", "2e", 0.248, 0.25, 0.1478], ["S", "2e", 0.444, 0.25, 0.7158], ["S", "2e", 0.6388, 0.25, 0.5689], ["S", "2e", 0.6448, 0.25, 0.0888], ["S", "2e", 0.8533, 0.25, 0.3934]]}}, "values": {"formation_energy_eV_per_atom": -0.733, "energy_above_hull_meV_per_atom": 42, "cohesive_energy_eV_per_atom": 3.66, "band_gap_eV": 0.0, "states_at_fermi_level_per_eV_per_atom": 0.3, "unenhanced_sommerfeld_coefficient_mJ_per_K2_per_mol_of_atoms": 0.71, "density_g_per_cm3": 4.48, "volume_Å3_per_atom": 21.55, "magnetic_order": "antiferromagnetic", "kind_of_order_is_decided_in_this_method": true, "net_moment_μB_per_formula_unit": 0.0, "formation_energy_with_spin_orbit_eV_per_atom": -0.704, "band_gap_with_spin_orbit_eV": 0.0, "states_at_fermi_level_with_spin_orbit_per_eV_per_atom": 0.3, "dimensions_of_bonding": 2, "is_polar": false, "nearest_neighbours_Å": {"Ga–S": 2.22, "Mn–S": 2.31, "Bi–S": 2.61}, "neighbours": {"Bi": "5 S (1 at 2.61, 2 at 2.63 and 2 at 3.09 Å) [2 more S at 3.44 Å]", "Mn1": "6 S at 2.43 to 2.56 Å [MnS₆ octahedron, angles 83 to 100°]", "Mn2": "6 S at 2.31 to 2.52 Å [MnS₆ octahedron, angles 83 to 98°]", "Ga": "4 S (1 at 2.22, 1 at 2.31 and 2 at 2.32 Å) [GaS₄ tetrahedron, angles 97 to 121°]", "S1": "1 Mn at 2.47 Å and 2 Bi at 2.63 Å", "S2": "2 Ga at 2.32 Å and 1 Mn at 2.42 Å", "S3": "1 Ga at 2.31 Å and 3 Mn (1 at 2.51 and 2 at 2.52 Å)", "S4": "3 Mn (1 at 2.31 and 2 at 2.46 Å)", "S5": "1 Ga at 2.22 Å and 2 Mn at 2.43 Å", "S6": "2 Mn at 2.56 Å and 3 Bi (1 at 2.61 and 2 at 3.09 Å)"}, "shortest_distances_of_other_pairs_Å": {"Mn–Ga": 3.3, "Mn–Mn": 3.42, "Bi–Bi": 3.72, "Ga–Ga": 3.72, "Bi–Mn": 3.74}, "lowest_mixture_of_other_formulas": [{"formula": "MnGa2S4", "space_group": "I-4", "share_of_atoms": 0.35, "formation_energy_eV_per_atom": -0.919, "structure_is_from": "the Materials Project"}, {"formula": "MnS2", "space_group": "P-3m1", "share_of_atoms": 0.3, "formation_energy_eV_per_atom": -0.782, "structure_is_by_analogy": true}, {"formula": "Bi2S3", "space_group": "Pnma", "share_of_atoms": 0.25, "formation_energy_eV_per_atom": -0.427, "structure_is_from": "the Materials Project"}, {"formula": "MnS", "space_group": "F-43m", "share_of_atoms": 0.1, "formation_energy_eV_per_atom": -1.12, "structure_is_from": "the Materials Project"}], "energy_above_that_mixture_meV_per_atom": 42}, "notes_on_the_results": {"notes": ["DFT reaches this structure both by itself and after a learned potential has taken the relaxation's first steps. No distortion of lower symmetry was looked for, except any that an order of spins or orbitals brings, so the crystal may be unstable against one.", "Through its 5 S, Bi shares edges with 4 Bi and 3 Mn, and corners with 2 Mn. Through its 6 S, Mn1 shares edges with 3 Bi and 2 Mn, and corners with 2 Bi, 2 Mn (Mn–S–Mn 131°) and 3 Ga. Through its 6 S, Mn2 shares edges with 4 Mn and 2 Ga, and corners with 2 Mn (Mn–S–Mn 131°). Through its 4 S, Ga shares edges with 2 Mn, and corners with 3 Mn and 2 Ga (Ga–S–Ga 106°).", "The strongest bonds, judged by their lengths, form layers, and the shortest contact between those is Bi–S at 3.09 Å. The longer bonds between the layers would make it count as three-dimensional if all were about 0.1 Å shorter, so calling it layered says little about how firmly the layers hold.", "The formation energy is relative to rhombohedral Bi, antiferromagnetic δ-Mn (lower in r²SCAN than its usual form), α-Ga and orthorhombic S₈.", "The MnS in the mixture lies 45 meV per atom below its usual form, which is in space group Fm-3m (COD 9008675)."]}, "run_times": {"relaxation_and_ground_state": ["The learned potential PET-OMat, first guess at the structure, which DFT may not use (20 atoms): 8 s on 4 vCPUs (Intel Xeon).", "r²SCAN single point, 2 runs (20 atoms, 24 k-points, spin-polarised): 25 to 26 s each on 4 vCPUs (AMD EPYC).", "r²SCAN single point, 26 runs (spin-polarised, light settings): from 14 s (20 atoms, 120 k-points) to 64 s (80 atoms, 36 k-points) on 16 vCPUs, summing to 11 min.", "r²SCAN relaxation, 9 runs (spin-polarised): from 26 s (20 atoms, 40 k-points, 8 steps) to 3.3 min (40 atoms, 48 k-points, 10 steps) on 16 vCPUs, summing to 13 min.", "r²SCAN single point with band energies (40 atoms, 108 k-points, bands at 116 k-points, spin-polarised): 2.9 min on 16 vCPUs (AMD EPYC).", "r²SCAN single point with density of states (40 atoms, 24 k-points, 192-point k-mesh for the density of states, spin-polarised): 81 s on 16 vCPUs (AMD EPYC).", "r²SCAN+SOC single point with density of states (40 atoms, 24 k-points, 192-point k-mesh for the density of states): 3.8 min on 16 vCPUs (AMD EPYC).", "Together these used 8.5 vCPU-hours."]}}